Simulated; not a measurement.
{"formula": "ZnIn", "space_group": "P6_3/mmc", "property": "relaxed structure and formation energy", "method": {"name": "r²SCAN", "program": "dft", "known_error": "On alloys and other crystals with few anions or none in our tests, it missed measured formation enthalpies by 0.05 eV per atom and volumes by 1.5% on average. Its competing phases and elements may have used one too. Put on one zero, their energies agreed within 0.13 meV per atom in nine of ten, but about one magnetic run in fifty ended in another state."}, "notes": ["A learned potential took the relaxation's first steps, and DFT finished it. No distortion of lower symmetry was looked for, except any that an order of spins or orbitals brings, so the crystal may be unstable against one.", "The hull is built from a list of measured and predicted phases of these elements, in the same method. Most of those were relaxed by a learned potential and then loosely by DFT, which in a few left the potential's cell as it was.", "The states at the Fermi level are averaged over about 0.1 eV.", "The formation energy is relative to hcp Zn and tetragonal In."], "structure": {"cell": {"a": 4.385, "c": 5.063}, "sites": [["Zn", "2a", 0, 0, 0], ["In", "2c", "1/3", "2/3", 0.25]], "relaxed_in": "r²SCAN", "before_relaxation": {"source": "a calculated one from the Open Quantum Materials Database", "space_group": "P6_3/mmc", "cell": {"a": 4.448, "c": 5.13}, "sites": [["Zn", "2a", 0, 0, 0], ["In", "2c", "1/3", "2/3", 0.25]]}}, "values": {"formation_energy_eV_per_atom": 0.015, "energy_above_hull_meV_per_atom": 23, "cohesive_energy_eV_per_atom": 1.92, "band_gap_eV": 0.0, "states_at_fermi_level_per_eV_per_atom": 0.3, "unenhanced_sommerfeld_coefficient_mJ_per_K2_per_mol_of_atoms": 0.71, "density_g_per_cm3": 7.1, "volume_Å3_per_atom": 21.08, "magnetic_order": "none", "dimensions_of_bonding": 3, "is_polar": false, "nearest_neighbours_Å": {"Zn–Zn": 2.53, "Zn–In": 2.83}, "neighbours": {"Zn": "2 Zn at 2.53 Å (180° apart) and 6 In at 2.83 Å", "In": "6 Zn at 2.83 Å and 6 In at 3.58 Å"}, "lowest_mixture_of_other_formulas": [{"formula": "ZnIn2", "space_group": "Fm-3m", "share_of_atoms": 0.75, "formation_energy_eV_per_atom": -0.011, "structure_is_from": "Alexandria"}, {"formula": "Zn", "share_of_atoms": 0.25}], "energy_above_that_mixture_meV_per_atom": 23}, "notes_on_the_results": {"notes": ["Learned potentials relaxed some other structures of this formula and put them higher, and DFT didn't calculate them. The nearest are in space groups R-3m, P4/mmm and Pmma, and are estimated to lie about 85, 120 and 135 meV per atom higher.", "The relaxed crystal is itself among the listed phases, one from OQMD.", "No lower state came from starting with parallel spins."]}, "run_times": {"relaxation_and_ground_state": ["The learned potential PET-MAD, first guess at the structure, which DFT may not use (4 atoms): 10 s on 4 vCPUs (Intel Xeon).", "r²SCAN single point, 4 runs (4 atoms): from 5 s (135 k-points, spin-polarised) to 9 s (448 k-points, spin-polarised, light settings) on 4 vCPUs (AMD EPYC), summing to 27 s.", "r²SCAN relaxation (4 atoms, 648 k-points, 4 steps): 9 s on 4 vCPUs (AMD EPYC).", "r²SCAN relaxation (4 atoms, 2,925 k-points, 5 steps): 9 s on 16 vCPUs (AMD EPYC).", "r²SCAN single point with band energies (4 atoms, 648 k-points, bands at 209 k-points): 11 s on 4 vCPUs (AMD EPYC).", "Together these used 6.2 vCPU-minutes."]}}